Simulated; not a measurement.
{"material": "amorphous Sb₁₇Ge₁₃Te₅₉Se₁₁", "family": "selector and phase-change alloys", "design": {"base": "Te", "second": "Se", "second_percent": 11, "third": "Ge", "third_percent": 13, "fourth": "Sb", "fourth_percent": 17}, "nominal_atomic_percent": {"Ge": 13.0, "Sb": 17.0, "Se": 11.0, "Te": 59.0}, "method": "One cell of this glass, which learned potentials quenched from the melt and DFT then relaxed. One cell's values scatter about the glass's. The melts were cooled under a load, which was chosen to bring six trial glasses near their measured densities. So fast a quench leaves more disorder than a real glass has, and the composition may really crystallise or unmix. VASP then calculated the cells in r²SCAN+rVV10 at one k-point, without spin. A learned potential proposes how the ions follow a strain or a field, and directions in which it slides are pinned. That can leave one cell's modulus a fifth too high. The moduli are Voigt's averages, an upper bound. Neighbours are counted within 0.4 Å of the sum of their covalent radii but not across four-membered rings, and their means are over the atoms. The mean bond length averages each kind of bond's median. The formation energy is from the elements' crystals and molecules, with no correction. The electrons' responses are plain r²SCAN's. The spectrum is of independent electrons on a finer mesh, with the empty bands raised by HSE06's shift. Tauc's line is fitted where α is 100,000 to 400,000 per cm. The index is at 1550 nm, from that spectrum alone. The index leaves out the defects' absorption, below the Tauc gap or under 0.25 eV in r²SCAN. A nearly gapless cell's index can be a fifth from the others'.", "check_against_measurements": {"summary": "Against measurements on chalcogenide films and glasses, this method's mean error, and its root-mean-square error in a change, were: density 3% low and 4% (32 cases, and 1 with no value); Young's modulus 14% low and 20% (32 cases); index 7% high and 11% (18 cases); dielectric constant κ 4% high and 24% (8 cases, and 2 with no value); Tauc gap 22% low and 29% (27 cases). Over amorphous materials of all sorts, they were 1% high and 2% for 50 bond lengths, and 1% high and 13% for 53 coordination numbers. Between like materials the Tauc gap did no better than predicting no change. There were too few cases to judge dielectric constant κ. No formation energy or thermal conductivity was compared.", "properties": {"density": {"bar": "met", "least_change_taken_as_resolved": "10%"}, "Young's modulus": {"bar": "missed, with an error in a change of 20%, against a bar of 13% and 44% for predicting no change", "least_change_taken_as_resolved": "22%"}, "refractive index": {"bar": "missed, with an error in a change of 11%, against a bar of 3.5% and 22% for predicting no change", "least_change_taken_as_resolved": "13%"}, "mean bond length": {"bar": "missed, with an error in a change of 2.7% among films, against a bar of 2% and 22% for predicting no change", "least_change_taken_as_resolved": "4%"}, "mean coordination number": {"bar": "missed, with an error in a change of 13% (15% among films), against a bar of 10% and 69% for predicting no change", "least_change_taken_as_resolved": "17%"}}, "failed": {"Tauc gap, between like materials": "an error in a change of 29%, against a bar of 9% and 24% for predicting no change"}}, "atoms_in_the_cell": {"Ge": 13, "Sb": 16, "Se": 11, "Te": 58}, "density_g_per_cm3": 5.602, "youngs_modulus_gpa": 19.81, "mean_coordination": 2.612, "mean_bond_length_angstrom": 2.747, "formation_energy_ev_per_atom": 0.003, "bulk_modulus_gpa": 17.877, "shear_modulus_gpa": 7.531, "failures": [], "structure_from_the_learned_potential": {"cubic_cell_side_angstrom": 14.802, "positions_angstrom": {"Ge": [[13.035, 13.5, 11.568], [3.054, 14.251, 13.613], [13.423, 8.476, 13.965], [2.4, 8.819, 10.134], [5.047, 1.848, 5.749], [2.779, 12.422, 8.344], [0.453, 4.195, 10.504], [11.59, 4.941, 6.821], [10.721, 5.87, 0.539], [13.03, 0.795, 0.358], [7.921, 0.332, 7.823], [10.936, 11.938, 8.991], [2.896, 3.82, 7.909]], "Sb": [[3.746, 2.238, 1.135], [14.792, 3.481, 2.34], [10.676, 8.586, 7.077], [6.188, 1.869, 12.618], [5.657, 10.394, 14.604], [2.636, 5.115, 11.82], [8.64, 6.051, 8.681], [9.917, 14.191, 2.472], [9.29, 10.331, 0.748], [14.462, 0.029, 7.893], [12.668, 10.799, 2.953], [8.213, 3.222, 0.835], [8.821, 10.673, 4.676], [12.387, 2.629, 12.097], [14.743, 13.815, 1.409], [10.584, 4.093, 3.515]], "Se": [[9.554, 5.314, 5.614], [12.767, 7.018, 6.597], [8.866, 5.922, 2.043], [12.234, 10.681, 7.438], [3.592, 6.748, 10.036], [2.759, 1.874, 6.5], [10.067, 4.021, 13.936], [11.817, 1.289, 2.354], [0.626, 4.512, 8.16], [2.604, 1.767, 13.584], [13.741, 2.934, 14.359]], "Te": [[6.517, 2.518, 7.783], [7.69, 0.52, 14.597], [2.008, 9.792, 12.491], [11.338, 0.076, 13.25], [12.659, 5.835, 2.325], [4.982, 9.916, 5.128], [2.943, 12.76, 5.708], [7.532, 11.888, 2.472], [11.208, 11.396, 11.53], [4.459, 5.625, 6.847], [0.257, 12.349, 9.062], [14.635, 6.224, 13.592], [10.61, 8.863, 3.302], [2.16, 8.774, 6.622], [8.392, 14.5, 10.308], [4.837, 8.475, 12.678], [3.927, 3.162, 10.26], [5.601, 3.406, 3.711], [0.424, 11.45, 5.314], [3.843, 9.575, 2.535], [12.71, 2.966, 5.467], [14.037, 13.985, 5.157], [1.654, 1.016, 2.813], [7.233, 5.68, 11.073], [5.353, 6.902, 2.26], [1.25, 7.575, 4.28], [0.247, 8.618, 8.731], [14.79, 1.625, 10.923], [10.388, 7.97, 9.833], [7.396, 8.467, 11.452], [0.075, 4.892, 4.866], [13.096, 5.569, 11.218], [14.579, 9.233, 1.325], [7.913, 11.465, 13.221], [0.798, 12.947, 13.686], [8.639, 1.442, 4.277], [4.665, 13.335, 11.78], [3.807, 14.537, 9.463], [11.761, 12.174, 0.659], [5.928, 4.239, 14.251], [2.271, 4.754, 1.21], [6.982, 12.907, 6.763], [11.2, 4.018, 9.203], [14.023, 9.963, 11.876], [3.483, 5.263, 4.219], [2.745, 12.291, 2.435], [4.215, 10.335, 8.97], [10.831, 8.012, 13.772], [6.993, 8.335, 7.786], [5.453, 14.344, 4.668], [8.421, 2.549, 11.0], [8.37, 11.554, 8.982], [10.83, 12.696, 4.753], [6.767, 7.709, 5.01], [11.831, 14.506, 9.114], [7.237, 8.137, 0.498], [4.597, 13.735, 0.904], [10.123, 1.088, 6.587]]}}, "structure_relaxed_by_dft": {"cubic_cell_side_angstrom": 14.901, "positions_angstrom": {"Ge": [[12.983, 13.443, 11.743], [3.17, 14.354, 13.699], [13.505, 8.522, 14.078], [2.222, 8.818, 10.224], [5.099, 1.874, 5.716], [2.788, 12.418, 8.419], [0.356, 4.182, 10.539], [11.783, 5.039, 6.849], [10.772, 5.88, 0.61], [13.12, 0.791, 0.408], [8.002, 0.36, 7.798], [10.957, 12.034, 9.064], [2.865, 3.789, 7.931]], "Sb": [[3.816, 2.318, 1.139], [14.874, 3.585, 2.385], [10.812, 8.665, 7.094], [6.246, 1.911, 12.571], [5.689, 10.383, 14.677], [2.56, 5.062, 11.842], [8.639, 6.084, 8.612], [10.003, 14.391, 2.586], [9.34, 10.519, 0.76], [14.558, 14.858, 8.113], [12.755, 10.836, 3.008], [8.32, 3.109, 0.776], [8.862, 10.863, 4.724], [12.386, 2.685, 12.291], [14.848, 13.892, 1.42], [10.753, 4.079, 3.586]], "Se": [[9.759, 5.457, 5.619], [12.95, 7.121, 6.565], [8.901, 5.758, 2.097], [12.337, 10.8, 7.554], [3.575, 6.819, 10.219], [2.788, 1.936, 6.396], [10.122, 4.131, 13.971], [12.072, 1.201, 2.538], [0.527, 4.297, 8.159], [2.894, 1.818, 13.597], [13.803, 2.953, 14.556]], "Te": [[6.545, 2.536, 7.77], [7.574, 0.457, 14.567], [1.94, 9.945, 12.527], [11.368, 0.082, 13.443], [12.764, 5.95, 2.329], [4.886, 9.934, 5.232], [2.919, 12.736, 5.788], [7.592, 12.043, 2.485], [11.147, 11.369, 11.613], [4.456, 5.584, 6.931], [0.308, 12.399, 9.308], [14.807, 6.327, 13.622], [10.59, 8.986, 3.274], [2.224, 8.681, 6.614], [8.369, 14.593, 10.309], [4.814, 8.408, 12.754], [3.782, 3.063, 10.287], [5.802, 3.531, 3.759], [0.429, 11.484, 5.551], [3.904, 9.649, 2.535], [12.88, 3.046, 5.508], [14.182, 14.035, 5.377], [1.639, 1.046, 2.716], [7.192, 5.682, 11.003], [5.395, 7.026, 2.221], [1.149, 7.712, 4.233], [0.177, 8.359, 8.76], [14.835, 1.67, 11.17], [10.406, 7.982, 9.82], [7.316, 8.423, 11.549], [0.28, 5.009, 4.923], [13.132, 5.588, 11.32], [14.645, 9.357, 1.334], [7.873, 11.623, 13.364], [0.838, 13.197, 13.728], [8.776, 1.608, 4.368], [4.779, 13.399, 11.848], [4.035, 14.477, 9.439], [11.843, 12.255, 0.731], [6.038, 4.203, 14.366], [2.314, 4.814, 1.245], [6.988, 13.061, 6.658], [11.308, 4.084, 9.219], [14.023, 10.16, 12.07], [3.603, 5.231, 4.215], [2.719, 12.313, 2.311], [4.122, 10.243, 9.005], [10.911, 8.034, 13.934], [7.325, 8.52, 7.647], [5.488, 14.498, 4.576], [8.554, 2.608, 11.028], [8.37, 11.767, 8.97], [10.902, 12.864, 4.811], [6.72, 7.772, 4.965], [11.878, 14.596, 9.326], [7.374, 8.223, 0.566], [4.655, 13.834, 0.926], [10.24, 1.272, 6.698]]}}, "run_times": ["melt and quench on a learned NEP in LAMMPS, and an anneal on PET-MAD-S 1.6, 6 runs (98 to 102 atoms): 694 to 1,109 s each on 4 vCPUs (AMD EPYC, Intel Xeon).", "r²SCAN+rVV10 relaxation in VASP, 6 runs (98 to 102 atoms): 505 to 1,825 s each on 16 vCPUs (AMD EPYC, Intel Xeon).", "r²SCAN response to a field in VASP, 3 runs (98 to 102 atoms): 2,154 to 6,569 s each on 16 vCPUs (AMD EPYC).", "r²SCAN+rVV10 force constants in VASP, 3 runs (98 to 102 atoms): 633 to 697 s each on 16 vCPUs (AMD EPYC).", "r²SCAN+rVV10 elastic constants in VASP, 6 runs (98 to 102 atoms): 862 to 1,360 s each on 16 vCPUs (AMD EPYC, Intel Xeon).", "HSE06 levels in VASP, 4 runs (98 to 102 atoms): 172 to 281 s each on 16 vCPUs (AMD EPYC).", "r²SCAN optical spectrum in VASP, 4 runs (98 to 102 atoms): 492 to 925 s each on 16 vCPUs (AMD EPYC).", "r²SCAN response to a field in VASP, with no result: 92 s on 16 vCPUs (AMD EPYC)."]}